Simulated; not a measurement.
{"formula": "C26H30N8NiS4", "space_group": "P-1", "property": "relaxed structure and formation energy", "method": {"name": "r²SCAN+rVV10", "program": "dft", "known_error": "On molecular and organic crystals with hydrogen in our tests, none with a Hubbard U, it put 14 formation energies 0.1 eV per atom below their measured enthalpies, and made volumes 5% too small, on average. Its competing phases and elements may have used any of our builds. Put on one zero, their energies agreed within 0.13 meV per atom in nine of ten, but about one magnetic run in fifty ended in another state."}, "notes": ["The hull is built from a list of measured and predicted phases of these elements, in the same method. Most of those were relaxed by a learned potential and then loosely by DFT, which in a few left the potential's cell as it was.", "In our tests the cohesive energies of 22 transition metals missed by 0.4 eV per atom on average, and a compound carries its elements' errors in proportion.", "The formation energy leaves out zero-point energy, which matters with so much hydrogen.", "The cohesive energy is relative to free atoms, and not to free molecules.", "An organic compound can lie far above the hull and still keep, since its bonds change only over high barriers.", "The groups are judged by their atoms' distances, and leave out bonds to metals.", "A label such as C1 counts that element's sites, in the structure's order.", "The formation energy is relative to ferromagnetic fcc Ni, graphite, N₂ molecules, H₂ molecules and orthorhombic S₈.", "Our list of phases has no other structure of this formula, so none was compared."], "caution": "Some of these results are doubtful; see the notes after them.", "structure": {"cell": {"a": 8.375, "b": 8.624, "c": 10.785, "alpha": 105.57, "beta": 99.63, "gamma": 104.9}, "sites": [["Ni", "1a", 0, 0, 0], ["C", "2i", 0.116, 0.3026, 0.2608], ["C", "2i", 0.1291, 0.4595, 0.3521], ["C", "2i", 0.116, 0.3525, 0.8373], ["C", "2i", 0.1913, 1.0041, 0.6169], ["C", "2i", 0.2196, 0.2078, 0.2842], ["C", "2i", 0.3451, 0.2562, 0.404], ["C", "2i", 0.3207, 0.5889, 0.0833], ["C", "2i", 0.2949, 0.5184, 0.7218], ["C", "2i", 0.3742, 1.0105, 0.6656], ["C", "2i", 0.3558, 0.604, 0.9621], ["C", "2i", 0.4245, 0.1322, 0.9063], ["C", "2i", 0.4102, 0.7131, 0.2014], ["C", "2i", 0.5089, 0.2511, 1.0275], ["N", "2i", 0.136, 0.5907, 0.4224], ["N", "2i", 0.2647, 0.4895, 0.844], ["N", "2i", 0.4495, 0.2894, 0.5011], ["N", "2i", 0.4643, 0.1481, 0.7928], ["H", "2i", 0.0257, 0.4028, 0.8843], ["H", "2i", 0.1182, 0.9879, 0.6901], ["H", "2i", 0.0519, 0.2803, 0.7338], ["H", "2i", 0.1311, 0.8954, 0.5263], ["H", "2i", 0.1877, 0.1196, 0.595], ["H", "2i", 0.1522, 0.2677, 0.8876], ["H", "2i", 0.2214, 0.481, 0.0848], ["H", "2i", 0.2072, 0.4137, 0.6373], ["H", "2i", 0.271, 0.635, 0.7145], ["H", "2i", 0.322, 1.0192, 0.8957], ["H", "2i", 0.3795, 0.8915, 0.6804], ["H", "2i", 0.386, 0.7068, 0.2957], ["H", "2i", 0.4478, 0.0326, 0.5943], ["H", "2i", 0.4698, 0.229, 0.1135], ["H", "2i", 0.4253, 0.5256, 0.7155], ["S", "2i", 0.0388, 0.7704, 0.889], ["S", "2i", 0.196, 0.0166, 0.1653]], "relaxed_in": "r²SCAN+rVV10", "before_relaxation": {"source": "a measured one from the Crystallography Open Database", "space_group": "P-1", "cell": {"a": 8.147, "b": 9.331, "c": 11.663, "alpha": 108.24, "beta": 100.03, "gamma": 107.83}, "sites": [["Ni", "1a", 0, 0, 0], ["C", "2i", 0.1208, 0.2989, 0.2514], ["C", "2i", 0.1395, 0.4529, 0.3407], ["C", "2i", 0.1522, 0.3752, 0.8397], ["C", "2i", 0.1777, 0.9619, 0.5912], ["C", "2i", 0.2042, 0.2052, 0.2825], ["C", "2i", 0.3136, 0.2515, 0.4088], ["C", "2i", 0.337, 0.6195, 0.089], ["C", "2i", 0.3397, 0.5569, 0.7561], ["C", "2i", 0.3668, 0.9828, 0.6439], ["C", "2i", 0.3798, 0.6428, 0.9822], ["C", "2i", 0.4085, 0.0897, 0.8731], ["C", "2i", 0.4197, 0.7398, 0.2062], ["C", "2i", 0.484, 0.2048, 0.993], ["N", "2i", 0.1487, 0.5752, 0.4081], ["N", "2i", 0.297, 0.5284, 0.8647], ["N", "2i", 0.3996, 0.2841, 0.5092], ["N", "2i", 0.4538, 0.1143, 0.7736], ["H", "2i", 0.0539, 0.397, 0.8659], ["H", "2i", 0.1089, 0.9361, 0.6461], ["H", "2i", 0.1109, 0.3086, 0.7507], ["H", "2i", 0.1256, 0.8745, 0.5089], ["H", "2i", 0.1762, 0.0614, 0.5844], ["H", "2i", 0.1958, 0.3185, 0.8858], ["H", "2i", 0.251, 0.5204, 0.0787], ["H", "2i", 0.2732, 0.4594, 0.681], ["H", "2i", 0.3075, 0.6446, 0.7477], ["H", "2i", 0.3215, 0.9893, 0.8593], ["H", "2i", 0.3682, 0.8805, 0.6468], ["H", "2i", 0.3884, 0.7214, 0.2748], ["H", "2i", 0.436, 0.0097, 0.5884], ["H", "2i", 0.4462, 0.1834, 0.0589], ["H", "2i", 0.4669, 0.5855, 0.7675], ["S", "2i", 0.0155, 0.7659, 0.9025], ["S", "2i", 0.1781, 0.0186, 0.1714]]}}, "values": {"formation_energy_eV_per_atom": -0.013, "energy_above_hull_meV_per_atom": 224, "cohesive_energy_eV_per_atom": 4.74, "band_gap_eV": 1.36, "gap_is_direct": true, "least_direct_gap_eV": 1.36, "density_g_per_cm3": 1.52, "volume_Å3_per_atom": 10.17, "magnetic_order": "none", "covalent_groups_of_non_metals_per_formula_unit": {"C4N2S2": 2, "C9H15N2": 2}, "dimensions_of_bonding": 0, "is_polar": false, "nearest_neighbours_Å": {"C–H": 1.08, "C–N": 1.16, "C–C": 1.36, "C–S": 1.74, "Ni–S": 2.16}, "neighbours": {"Ni": "4 S at 2.16 Å [NiS₄ square]", "C1 and C5": "2 C at 1.37 to 1.41 Å (123° apart) and 1 S at 1.74 Å", "C2 and C6": "1 N at 1.16 Å and 1 C at 1.41 Å (N–C–C 177°)", "C3 and C8": "3 H at 1.08 to 1.09 Å and 1 N at 1.46 Å", "C4": "3 H at 1.09 Å and 1 C at 1.52 Å", "C7 and C13": "1 H at 1.08 Å and 2 C at 1.36 to 1.42 Å (C–C–C 120°)", "C9": "2 H at 1.09 Å (108° apart), 1 N at 1.48 Å and 1 C at 1.52 Å (N–C–C 113°)", "C10": "1 N at 1.34 Å and 2 C at 1.42 Å", "C11 and C12": "1 H at 1.08 Å, 1 N at 1.35 Å and 1 C at 1.36 to 1.37 Å (N–C–C 122°)", "N1 and N3": "1 C at 1.16 Å", "N2 and N4": "3 C at 1.34 to 1.48 Å", "H1, H2, H3, H4, H5, H6, H7, H8, H9, H10, H11, H12, H13, H14 and H15": "1 C at 1.08 to 1.09 Å", "S1 and S2": "1 C at 1.74 Å and 1 Ni at 2.16 Å (C–S–Ni 104°)"}, "lowest_mixture_of_other_formulas": [{"formula": "(NH4)2S", "space_group": "Fm-3m", "share_of_atoms": 0.478, "formation_energy_eV_per_atom": -0.377, "structure_is_from": "OQMD"}, {"formula": "C", "share_of_atoms": 0.377}, {"formula": "NH3", "space_group": "P2_13", "share_of_atoms": 0.116, "formation_energy_eV_per_atom": -0.365, "structure_is_from": "the Materials Project"}, {"formula": "NiS", "space_group": "P6_3/mmc", "share_of_atoms": 0.029, "formation_energy_eV_per_atom": -0.506}], "energy_above_that_mixture_meV_per_atom": 224}, "measured": ["Measured at an unlisted temperature: a = 8.147 Å, b = 9.331 Å, c = 11.663 Å, α = 108.24°, β = 100.03° and γ = 107.83° (Yu et al., Acta Crystallographica E, 2012; COD 2234421). The relaxed volume is 8.3% smaller. In the measured cell, the relaxed fractional coordinates put the farthest atom 0.63 Å from its measured place. One C atom's nearest N in the measured crystal lies at 1.14 Å, and in the relaxed one those two lie 1.16 Å apart. Either the calculation or the measurement may be at fault, since published coordinates are often much less sure than the cell."], "notes_on_the_results": {"notes": ["DFT reaches this structure both by itself and after a learned potential has taken the relaxation's first steps. No distortion of lower symmetry was looked for, except any that an order of spins or orbitals brings, so the crystal may be unstable against one.", "The crystal's relaxation moved far from the starting structure.", "Its volume ends 8% smaller and its cell's b ends 8% shorter than in the measured structure from which it began. The calculation leaves out thermal and zero-point expansion.", "The strongest bonds, judged by their lengths, form separate C₉H₁₅N₂ and NiC₈N₄S₄ groups, and the shortest contact between those is H–H at 2.32 Å. That joins two of one kind of part, and not parts of different kinds. Between atoms other than H it is C–N at 3.23 Å.", "No moments survive from a start with parallel spins.", "Other spin states of Ni were relaxed from the one that is given, of a net 0 μB per Ni, with any net moment held. They kept its symmetry, so another distortion could lower them. The state of 2 μB lies 651 meV per Ni higher, and has no gap, so it may well need such a distortion.", "The band gap is direct, at the zone-boundary point k = (0.5, 0, −0.5). The conduction bands are as low at the zone-boundary point k = (0, 0.5, −0.5), to within 0.01 eV. Here k is in the reciprocal axes of the conventional cell.", "In our tests on crystals of molecules, so narrow a gap in r²SCAN+rVV10 was typically 40 to 50% narrower than HSE06's."]}, "run_times": {"relaxation_and_ground_state": ["The learned potential PET-OMat, first guess at the structure, which DFT may not use (69 atoms): 78 s on 4 vCPUs (AMD EPYC).", "r²SCAN+rVV10 single point, 3 runs (69 atoms, spin-polarised): from 10 s (12 k-points) to 31 s (72 k-points) on 16 vCPUs (AMD EPYC), summing to 51 s.", "r²SCAN+rVV10 relaxation, 8 runs (69 atoms): from 19 s (12 k-points, 2 steps) to 2.7 min (18 k-points, spin-polarised, 14 steps) on 16 vCPUs, summing to 8.0 min.", "r²SCAN+rVV10 single point with band energies, 2 runs (69 atoms, 18 k-points): 29 s (bands at 29 k-points) and 59 s (bands at 70 k-points) on 16 vCPUs (Intel Xeon).", "Together these used 2.8 vCPU-hours."]}}